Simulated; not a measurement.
{"formula": "InP", "space_group": "F-43m", "property": "an insulator's band gap by Slater's half-occupation idea, a semilocal stand-in for GW", "method": {"name": "the DFT-1/2 method, starting from the crystal as relaxed in r²SCAN+rVV10", "program": "VASP 6.6.1; Quantum ESPRESSO 7.5 for the free atoms' tabulated potentials", "run_in": "PBEsol-1/2", "in_general": "Ferreira, Marques and Teles's method (2008) adds to PBEsol the change in an atom's potential on losing half an electron, cut off to give the widest gap. It is self-consistent, without spin–orbit coupling. Against Tran and Blaha's measured gaps (2017), ours average 0.3 eV too wide for 32 semiconductors (at worst 1.0), and too narrow for five wide-gap oxides (0.5), seven wide-gap halides (1.0), and copper(I) oxide and halides (0.9). Quantum ESPRESSO's atomic code gives that change in the potential, and VASP the levels. Our own scripts trim the change, add it to the PAW data, choose the shells and radii, and find the band edges.", "caveats": ["Its base functional and its rule for d shells were kept here partly because the alternatives overshot measured gaps further, and this crystal may have been among those compared."]}, "caution": "Some of these results are doubtful; see the notes after them.", "structure": {"cell": {"a": 5.886}, "sites": [["In", "4a", 0, 0, 0], ["P", "4c", 0.25, 0.25, 0.25]], "relaxed_in": "r²SCAN+rVV10", "starting_structure": "a measured one from the Crystallography Open Database"}, "values": {"band_gap_in_PBEsol-1/2_in_eV": 1.73, "excess_of_the_least_direct_gap_over_the_band_gap_in_PBEsol-1/2_in_eV": 0}, "notes_on_the_results": {"notes": ["Band gap in PBEsol-1/2, by VASP, on the structure that r²SCAN+rVV10 gave: 1.73 eV, direct, at Γ.", "In plain PBEsol, the valence top's projection on the atoms' orbitals is 76% P p, 12% In d and 11% In p. Half an electron was taken from P 3p.", "The radius was scanned on a coarser k-mesh, where plain PBEsol gives a gap of 0.53 eV. With P 3p's potential cut off at 1.69, 1.98 and 2.31 Å, the gap is 1.38, 1.70 and 1.60 eV, so 2.06 Å was taken, at the peak of a curve through those.", "With the correction, In 4d holds 13% of the top on that mesh, short of the quarter from which a shell is corrected. Correcting it too would give 1.92 eV there, in place of 1.72. That threshold is only a convention, and a like crystal may fall on its other side.", "With the correction, the projection is 78% P p and 13% In d at the valence top, and 53% In s and 46% P s at the conduction bottom.", "Band gap in r²SCAN+rVV10 itself, by our DFT code in the ground state: 1.06 eV, direct, at Γ."]}, "run_times": {"this_calculation": ["VASP, PBEsol-1/2 ground state and band-edge search, with the coarser runs that choose the correction (2 atoms, 6×6×6 k-mesh): 41 s on 16 vCPUs (AMD EPYC)."]}}